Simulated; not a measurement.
{"series": "Cl in place of Al at the interfaces of RuAl (CsCl type)", "what_changes": "the other material or the faces that meet", "about": "These values are gathered from the members' own records, and the series may have further members that aren't given here. A pair of members is compared in the methods that have both. The methods disagree on it if two put it in opposite orders, each by more than any stated margin, and it's otherwise too close to tell if one is within that margin. Signs are counted likewise. A percentage is null where the mean size is within the margin. Agreement between methods doesn't show that they're right.", "quantities": [{"quantity": "segregation energy, in eV: the guest's lowest form at the interface less its lowest in the bulk, so negative where it's bound", "methods_and_checks": [{"for": ["coincidence interface of RuAl(110) with N-terminated TiN(111)", "coincidence interface of RuAl(110) with Si-terminated 3C-SiC(111)", "coincidence interface of RuAl(110) with Ti-terminated TiN(111)", "coincidence interface of RuAl(110) with Ti(0001)", "coincidence interface of RuAl(110) with Ta-terminated WC-type TaN(0001)", "metastable form of the coincidence interface of RuAl(110) with O-terminated α-quartz SiO2(0001)", "coincidence interface of RuAl(110) with O-terminated α-quartz SiO2(0001)"], "about": "r²SCAN relaxations, from a learned potential's search, with the other methods as single points on those structures, scaled to their own lattices. They're at 0 K, with one guest in a small periodic cell. A guest is kept to its named sort of site, in the bulk too, though it may prefer another. In our tests on 6 cases at interfaces, twice the area moved the lowest segregation energy by 0.04 eV on average (8% of the mean size, and at most 0.11 eV), and the change in the work of separation by 0.07 eV on average (8% of the mean size, and at most 0.18 eV). Harder searches on other potentials found a form over 0.05 eV lower, in the bulk or at the interface, in none of 20 random cases, and on the faces in 4 of 20. None of those tests had a compound wire or SiO2. Too few measurements could be compared to pass or fail our segregation energies at interfaces. Against the only one, a loosely measured enthalpy at Al's interface with Al₂O₃, r²SCAN bound the guest too weakly, by 57% of the measured size."}, {"for": ["coincidence interface of RuAl(110) with hcp Co(0001)"], "about": "A guest is kept to its named sort of site, in the bulk too, though it may prefer another. In our tests on 6 cases at interfaces, twice the area moved the lowest segregation energy by 0.04 eV on average (8% of the mean size, and at most 0.11 eV), and the change in the work of separation by 0.07 eV on average (8% of the mean size, and at most 0.18 eV). Harder searches on other potentials found a form over 0.05 eV lower, in the bulk or at the interface, in none of 20 random cases, and on the faces in 4 of 20. None of those tests had a compound wire or SiO2. Too few measurements could be compared to pass or fail our segregation energies at interfaces. Against the only one, a loosely measured enthalpy at Al's interface with Al₂O₃, r²SCAN bound the guest too weakly, by 57% of the measured size."}], "members": [{"member": "coincidence interface of RuAl(110) with N-terminated TiN(111)", "r²SCAN": -1.31, "PBEsol": -1.09, "RPBE": -1.3}, {"member": "coincidence interface of RuAl(110) with Si-terminated 3C-SiC(111)", "note": "In r²SCAN, at the interface, the cell without the guest is magnetic, which may be an artefact.", "r²SCAN": -2.51, "PBEsol": -2.1, "RPBE": -2.33}, {"member": "coincidence interface of RuAl(110) with hcp Co(0001)"}, {"member": "coincidence interface of RuAl(110) with Ti-terminated TiN(111)", "r²SCAN": -1.5, "PBEsol": -1.46, "RPBE": -1.42}, {"member": "coincidence interface of RuAl(110) with Ti(0001)", "r²SCAN": -1.23, "PBEsol": -1.15, "RPBE": -1.32}, {"member": "coincidence interface of RuAl(110) with Ta-terminated WC-type TaN(0001)", "r²SCAN": -1.52, "PBEsol": -1.46, "RPBE": -1.44}, {"member": "metastable form of the coincidence interface of RuAl(110) with O-terminated α-quartz SiO2(0001)", "note": "The clean interface is only metastable. In r²SCAN, at the interface, the final single point has forces of up to 0.41 eV/Å, so the form may lie somewhat lower. In r²SCAN and RPBE, at the interface, the cell without the guest is magnetic, which may be an artefact. The clean interface already has Ru on sites of the crystal's Al (0.5 to 2.6 Å from the plane). Sites here are named by their atoms in the clean cell. So a guest or vacancy in such an atom's place is really on the other sublattice, and its binding includes that antisite's removal, while the other element in its place restores the crystal's order.", "r²SCAN": -4.3, "PBEsol": -3.66, "RPBE": -4.28}, {"member": "coincidence interface of RuAl(110) with O-terminated α-quartz SiO2(0001)", "note": "In r²SCAN, at the interface, the final single point has forces of up to 0.25 eV/Å, so the form may lie somewhat lower. In r²SCAN and RPBE, at the interface, the cell without the guest is magnetic, which may be an artefact. The clean interface already has Ru on sites of the crystal's Al (2.4 to 2.6 Å from the plane). Sites here are named by their atoms in the clean cell. So a guest or vacancy in such an atom's place is really on the other sublattice, and its binding includes that antisite's removal, while the other element in its place restores the crystal's order.", "r²SCAN": -4.23, "PBEsol": -3.71, "RPBE": -4.14}]}, {"quantity": "change in the ideal work of separation, in eV for each guest, when the interface is parted into two free faces, with the guest on the face of the wire", "methods_and_checks": [{"for": ["coincidence interface of RuAl(110) with N-terminated TiN(111)", "coincidence interface of RuAl(110) with Si-terminated 3C-SiC(111)", "coincidence interface of RuAl(110) with Ti-terminated TiN(111)", "coincidence interface of RuAl(110) with Ti(0001)", "coincidence interface of RuAl(110) with Ta-terminated WC-type TaN(0001)", "metastable form of the coincidence interface of RuAl(110) with O-terminated α-quartz SiO2(0001)", "coincidence interface of RuAl(110) with O-terminated α-quartz SiO2(0001)"], "about": "r²SCAN relaxations, from a learned potential's search, with the other methods as single points on those structures, scaled to their own lattices. They're at 0 K, with one guest in a small periodic cell. A guest is kept to its named sort of site, in the bulk too, though it may prefer another. In our tests on 6 cases at interfaces, twice the area moved the lowest segregation energy by 0.04 eV on average (8% of the mean size, and at most 0.11 eV), and the change in the work of separation by 0.07 eV on average (8% of the mean size, and at most 0.18 eV). Harder searches on other potentials found a form over 0.05 eV lower, in the bulk or at the interface, in none of 20 random cases, and on the faces in 4 of 20. None of those tests had a compound wire or SiO2. This sort missed its lab check, of the sign of a guest's effect on adhesion. With the guest in the lowest form that counted on either face, r²SCAN (in some cases r²SCAN+rVV10) had the right sign in 12 of 13 cases where it lowers a measured adhesion, and in 6 of 11 where it raises one (3 of 11 before we found values on oxides' faces unsound, and stopped counting them). With the guest kept on the wire's face those were 9 of 13 and 9 of 11. Most of the measurements are loose, and a bare face can be far more reactive than a real one."}, {"for": ["coincidence interface of RuAl(110) with hcp Co(0001)"], "about": "A guest is kept to its named sort of site, in the bulk too, though it may prefer another. In our tests on 6 cases at interfaces, twice the area moved the lowest segregation energy by 0.04 eV on average (8% of the mean size, and at most 0.11 eV), and the change in the work of separation by 0.07 eV on average (8% of the mean size, and at most 0.18 eV). Harder searches on other potentials found a form over 0.05 eV lower, in the bulk or at the interface, in none of 20 random cases, and on the faces in 4 of 20. None of those tests had a compound wire or SiO2. This sort missed its lab check, of the sign of a guest's effect on adhesion. With the guest in the lowest form that counted on either face, r²SCAN (in some cases r²SCAN+rVV10) had the right sign in 12 of 13 cases where it lowers a measured adhesion, and in 6 of 11 where it raises one (3 of 11 before we found values on oxides' faces unsound, and stopped counting them). With the guest kept on the wire's face those were 9 of 13 and 9 of 11. Most of the measurements are loose, and a bare face can be far more reactive than a real one."}], "members": [{"member": "coincidence interface of RuAl(110) with N-terminated TiN(111)", "note": "In r²SCAN, on the faces, the cell without the guest is magnetic, which may be an artefact. In r²SCAN, on the faces, the final single point has forces of up to 0.27 eV/Å, so the form may lie somewhat lower.", "r²SCAN": -2.42, "PBEsol": -2.06, "RPBE": -2.41}, {"member": "coincidence interface of RuAl(110) with Si-terminated 3C-SiC(111)", "note": "In r²SCAN, at the interface, the cell without the guest is magnetic, which may be an artefact. In r²SCAN, PBEsol and RPBE, on the faces, the cell without the guest is magnetic, and the guest can change its moments. ", "r²SCAN": -1.27, "PBEsol": -0.95, "RPBE": -1.31}, {"member": "coincidence interface of RuAl(110) with hcp Co(0001)"}, {"member": "coincidence interface of RuAl(110) with Ti-terminated TiN(111)", "note": "In r²SCAN, PBEsol and RPBE, on the faces, the cell without the guest is magnetic, and the guest can change its moments. The clean RuAl parts more easily within itself, so this isn't where the joint would break, and its own atoms may also gain by staying on the other face.", "r²SCAN": -2.27, "PBEsol": -1.58, "RPBE": -2.21}, {"member": "coincidence interface of RuAl(110) with Ti(0001)", "note": "In r²SCAN, PBEsol and RPBE, on the faces, the cell without the guest is magnetic, and the guest can change its moments. The clean RuAl parts more easily within itself, so this isn't where the joint would break, and its own atoms may also gain by staying on the other face.", "r²SCAN": -2.53, "PBEsol": -1.87, "RPBE": -2.29}, {"member": "coincidence interface of RuAl(110) with Ta-terminated WC-type TaN(0001)", "note": "In r²SCAN, on the faces, the program questioned a state or an energy (lower_energy_magnetic_state). In r²SCAN, on the faces, the cell without the guest is magnetic, which may be an artefact. In r²SCAN, on the faces, the final single point has forces of up to 0.26 eV/Å, so the form may lie somewhat lower. The clean RuAl parts more easily within itself, so this isn't where the joint would break, and its own atoms may also gain by staying on the other face.", "r²SCAN": -2.16, "PBEsol": -1.64, "RPBE": -2.23}, {"member": "metastable form of the coincidence interface of RuAl(110) with O-terminated α-quartz SiO2(0001)", "note": "The clean interface is only metastable. In r²SCAN, at the interface, the final single point has forces of up to 0.41 eV/Å, so the form may lie somewhat lower. In r²SCAN and RPBE, at the interface, the cell without the guest is magnetic, which may be an artefact. In r²SCAN, PBEsol and RPBE, on the faces, the cell without the guest is magnetic, and the guest can change its moments. The clean RuAl parts more easily within itself, so this isn't where the joint would break, and its own atoms may also gain by staying on the other face. So its faces are metastable, and the value of a guest that disturbs them is unsure by up to about 2.1 eV. The bare oxygen-rich face is far more reactive than a real one, and the lowest way of pairing its oxygens wasn't searched for. The clean interface already has Ru on sites of the crystal's Al (0.5 to 2.6 Å from the plane). Sites here are named by their atoms in the clean cell. So a guest or vacancy in such an atom's place is really on the other sublattice, and its binding includes that antisite's removal, while the other element in its place restores the crystal's order.", "r²SCAN": -1.55, "PBEsol": -1.53, "RPBE": -1.54}, {"member": "coincidence interface of RuAl(110) with O-terminated α-quartz SiO2(0001)", "note": "In r²SCAN, at the interface, the final single point has forces of up to 0.25 eV/Å, so the form may lie somewhat lower. In r²SCAN and RPBE, at the interface, the cell without the guest is magnetic, which may be an artefact. A form on the faces that relaxed about 0.7 eV lower isn't counted, since in it the guest and another defect lie apart. In r²SCAN and RPBE, on the faces, the cell without the guest is magnetic, which may be an artefact. The clean RuAl parts more easily within itself, so this isn't where the joint would break, and its own atoms may also gain by staying on the other face. So its faces are metastable, and the value of a guest that disturbs them is unsure by up to about 1.3 eV. The bare oxygen-rich face is far more reactive than a real one, and the lowest way of pairing its oxygens wasn't searched for. The clean interface already has Ru on sites of the crystal's Al (2.4 to 2.6 Å from the plane). Sites here are named by their atoms in the clean cell. So a guest or vacancy in such an atom's place is really on the other sublattice, and its binding includes that antisite's removal, while the other element in its place restores the crystal's order.", "r²SCAN": -1.56, "PBEsol": -1.45, "RPBE": -1.65}]}, {"quantity": "change in the ideal work of separation, in eV for each guest, when the interface is parted into two free faces, with the guest on the face of the other material", "methods_and_checks": [{"for": ["coincidence interface of RuAl(110) with N-terminated TiN(111)", "coincidence interface of RuAl(110) with Si-terminated 3C-SiC(111)", "coincidence interface of RuAl(110) with Ti-terminated TiN(111)", "coincidence interface of RuAl(110) with Ti(0001)", "coincidence interface of RuAl(110) with Ta-terminated WC-type TaN(0001)"], "about": "r²SCAN relaxations, from a learned potential's search, with the other methods as single points on those structures, scaled to their own lattices. They're at 0 K, with one guest in a small periodic cell. A guest is kept to its named sort of site, in the bulk too, though it may prefer another. In our tests on 6 cases at interfaces, twice the area moved the lowest segregation energy by 0.04 eV on average (8% of the mean size, and at most 0.11 eV), and the change in the work of separation by 0.07 eV on average (8% of the mean size, and at most 0.18 eV). Harder searches on other potentials found a form over 0.05 eV lower, in the bulk or at the interface, in none of 20 random cases, and on the faces in 4 of 20. None of those tests had a compound wire or SiO2. This sort missed its lab check, of the sign of a guest's effect on adhesion. With the guest in the lowest form that counted on either face, r²SCAN (in some cases r²SCAN+rVV10) had the right sign in 12 of 13 cases where it lowers a measured adhesion, and in 6 of 11 where it raises one (3 of 11 before we found values on oxides' faces unsound, and stopped counting them). With the guest kept on the wire's face those were 9 of 13 and 9 of 11. Most of the measurements are loose, and a bare face can be far more reactive than a real one."}, {"for": ["coincidence interface of RuAl(110) with hcp Co(0001)"], "about": "A guest is kept to its named sort of site, in the bulk too, though it may prefer another. In our tests on 6 cases at interfaces, twice the area moved the lowest segregation energy by 0.04 eV on average (8% of the mean size, and at most 0.11 eV), and the change in the work of separation by 0.07 eV on average (8% of the mean size, and at most 0.18 eV). Harder searches on other potentials found a form over 0.05 eV lower, in the bulk or at the interface, in none of 20 random cases, and on the faces in 4 of 20. None of those tests had a compound wire or SiO2. This sort missed its lab check, of the sign of a guest's effect on adhesion. With the guest in the lowest form that counted on either face, r²SCAN (in some cases r²SCAN+rVV10) had the right sign in 12 of 13 cases where it lowers a measured adhesion, and in 6 of 11 where it raises one (3 of 11 before we found values on oxides' faces unsound, and stopped counting them). With the guest kept on the wire's face those were 9 of 13 and 9 of 11. Most of the measurements are loose, and a bare face can be far more reactive than a real one."}], "members": [{"member": "coincidence interface of RuAl(110) with N-terminated TiN(111)", "note": "In r²SCAN, on the faces, the cell without the guest is magnetic, which may be an artefact. In r²SCAN, on the faces, the final single point has forces of up to 0.27 eV/Å, so the form may lie somewhat lower.", "r²SCAN": -1.82, "PBEsol": -0.8, "RPBE": -1.98}, {"member": "coincidence interface of RuAl(110) with Si-terminated 3C-SiC(111)", "note": "In r²SCAN, at the interface, the cell without the guest is magnetic, which may be an artefact. In r²SCAN, PBEsol and RPBE, on the faces, the cell without the guest is magnetic, and the guest can change its moments. ", "r²SCAN": -2.08, "PBEsol": -1.62, "RPBE": -2.16}, {"member": "coincidence interface of RuAl(110) with hcp Co(0001)"}, {"member": "coincidence interface of RuAl(110) with Ti-terminated TiN(111)", "note": "In r²SCAN, PBEsol and RPBE, on the faces, the cell without the guest is magnetic, and the guest can change its moments. The clean RuAl parts more easily within itself, so this isn't where the joint would break, and its own atoms may also gain by staying on the other face.", "r²SCAN": -3.63, "PBEsol": -2.9, "RPBE": -3.53}, {"member": "coincidence interface of RuAl(110) with Ti(0001)", "note": "In r²SCAN, PBEsol and RPBE, on the faces, the cell without the guest is magnetic, and the guest can change its moments. The clean RuAl parts more easily within itself, so this isn't where the joint would break, and its own atoms may also gain by staying on the other face.", "r²SCAN": -3.68, "PBEsol": -2.88, "RPBE": -3.38}, {"member": "coincidence interface of RuAl(110) with Ta-terminated WC-type TaN(0001)", "note": "In r²SCAN, on the faces, the program questioned a state or an energy (lower_energy_magnetic_state). In r²SCAN, on the faces, the cell without the guest is magnetic, which may be an artefact. In r²SCAN, on the faces, the final single point has forces of up to 0.26 eV/Å, so the form may lie somewhat lower. The clean RuAl parts more easily within itself, so this isn't where the joint would break, and its own atoms may also gain by staying on the other face.", "r²SCAN": -3.45, "PBEsol": -2.78, "RPBE": -3.34}]}]}